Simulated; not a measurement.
{"title": "H₂O breaking the last Ge–Si back bond of (*Si)GeH₂Cl, on Si(111), with one H on each top Si atom", "sort": "cleavage of the last back bond", "process": "chemical etching, by neutral molecules or atoms in a vacuum, with no ions, light or solvent", "equation": "(*Si)GeH₂Cl + H₂O(g) → *SiH + GeH₂Cl(OH)(g)", "notation": "A star marks an atom that is bound to the rest of the solid, a dot a dangling bond, and (g) one molecule or atom in the gas.", "surface": "Si(111), with one H on each top Si atom. In place of one H, a further Ge atom with H, H and Cl was bound to the surface.", "molecules": ["H₂O, water"], "series": [{"series": "A molecule breaks one of a surface atom's bonds (the proton's relay: none; the surface: Si(111), with one H on each top Si atom; the site: 1; the bond: to *Si (a back bond); the atom's end groups: H₂Cl; the atom's bonds to the solid: 1; the added atom: Ge)", "what_changes": "the etchant", "here": "H₂O"}, {"series": "A molecule breaks one of a surface atom's bonds (the etchant: H₂O; the proton's relay: none; the surface: Si(111), with one H on each top Si atom; the site: 1; the bond: to *Si (a back bond); the atom's bonds to the solid: 1; the added atom: Ge)", "what_changes": "the atom's end groups", "here": "H₂Cl"}], "method": {"slab": "The slab was cut from the bulk crystal, with 3 bilayers and an H-capped back. The lowest bilayer and its H are held. For this record DFT relaxed all but the 27 held atoms of the slab's 75 (GeSi₅₄H₁₉Cl), in a periodic cell of 11.53 by 11.53 Å at 120° (1.15 nm²) that is 27.5 Å high. The cell's sides and the held atoms' places were set beforehand, with our DFT code, another plane-wave PAW code.", "dft": "Plane-wave PAW DFT in VASP 6.6.1, with a cutoff of 500 eV, a 2×2 mesh of k-points shifted from Γ by 0.5 and 0.5 of a step, Gaussian smearing of 0.01 eV and a dipole correction. Each gas is one molecule in a box, at the same cutoff. The PAW datasets are VASP's Cl_h, Ge_d, H_GW, O_GW_new and Si, whose projectors are applied in real space on slabs. Structures were converged on r²SCAN+rVV10's own forces, to 0.03 eV/Å unless a doubt says otherwise, by our optimiser, in which a learned potential only chooses the next point. Each energy is then a single point from a fresh start, with its total moment held at a whole number. Where a closed shell on a slab had orbitals that polarise easily, or a narrow gap, a start with opposed moments was tried too, and a triplet if that won, if the gap was narrow or, in r²SCAN+rVV10, if one atom had filled and empty levels close together. A molecule with a small gap was tried at other total moments. Other methods began from r²SCAN+rVV10's moments, and on a slab kept an open shell's total. The lowest state is given, and that search can miss a lower one. The values in HSE06-D3(BJ), rev-vdW-DF2 and RPBE are such single points on r²SCAN+rVV10's structures, and not those methods' own minima or saddles. RPBE has no dispersion term, so can put a state that dispersion binds, as it does a large adsorbed molecule, far too high. Short launches in RPBE start each run, seed its spins, and print the charges of r²SCAN+rVV10's orbitals, which they then hold still. Their energies and forces, of which VASP can warn, aren't used. HSE06's exact exchange is on VASP's coarser grid (PRECFOCK = Fast), which by an estimate puts about 1% of such cases off by 0.02 to 0.05 eV, or over 10% of a small value.", "search": "Paths were searched with the potential PET-MAD (PET-MAD-S 1.6, learned from r²SCAN without spin), with D3(BJ) added. From 1 choice of reacting atoms it relaxed 110 poses with the bonds half made, tried to climb from 19 of them to saddles, and drove the bonds from 10 other starts, and found 29 paths, repeats included. 5 of the lowest paths were then tried in DFT. The record gives one that runs downhill from the gas if there is one, and otherwise the lowest, preferring those without side reactions. Each saddle has a negative curvature in DFT, and was followed down on both sides. A lower path, or another reaction altogether, may exist. Any barrier between the gas and the path's start wasn't searched for in DFT. Beside those counts, a second search from 33 new starts, with another learned potential, offered DFT one further path. The path that is given came from it. The lowest product was also sought by a second search, from new starts.", "clusters": "A value “on a cluster” is the slab's in HSE06-D3(BJ), plus the named method's less HSE06-D3(BJ)'s on H13ClGeOSi4, which is cut from each structure around the reacting atoms, with H on its 9 cut bonds. A gas is its own cluster. Those runs are PySCF's, all-electron and scalar-relativistic (X2C), with density fitting and no counterpoise correction. The functionals are in x2c-TZVPPall with added diffuse functions, and the VV10 and rVV10 terms are evaluated on densities that were converged without them. CCSD(T) is on restricted Hartree–Fock orbitals in x2c-TZVPPall, with a frozen core, and without the empty natural orbitals that MP2 and HSE06 hardly fill. MP2 adds those orbitals and the step to x2c-QZVPPall with diffuse functions, without extrapolating. Whatever the cluster leaves out, such as most of a molecule's binding by dispersion, stays the hybrid's. As a test of the cut, the change from r²SCAN+rVV10 to HSE06-D3(BJ) in the barrier differs by 0.00 eV between cluster and slab, or 0% of that value. In six steps of deposition, ωB97M-V's values on a cluster lay a mean 0.07 eV (6%) from its values on the whole slab in our DFT code, mostly binding more, and 0.19 eV (25%) for one adsorption.", "zero_point_terms": "They are harmonic, from the vibrations of 11 atoms at and around the reacting bonds, with all the others held. DFT's are from central differences of 0.03 Å, which soften the turning of an X–H, so that a free H₂'s or HF's reads up to about 200i cm⁻¹. "}, "known_errors": ["Where 17 saddles from the same search were set against experiments, mostly for small molecules on silicon and metals, r²SCAN+rVV10's energy from the gas was off by 0.38 eV on average (70% of their mean size), and too low in 16. Against seven measured activation energies of eliminations from silanes, halodisilanes and germanes in the gas, r²SCAN+rVV10 with zero-point terms was off by 0.18 eV on average (8%), and missed our mark on the changes between like reactions (0.28 eV off, or about 100% of their mean size). On those molecules ωB97M-V (7%) and CCSD(T) (5%) met our marks. The highest step of one atom's removal didn't predict the measured activation energies of eight whole etches of Si and SiO₂, and missed our mark. Three of those, all by halogens or their atoms, had a stage for which no path to a stable product was found, and the other five were off by 0.8 eV on average (about 80%). These checks, and any counts of repeated searches, are from calculations in our DFT code, another code. The quickest 26 of 28 steps that were searched afresh in both codes had the same sort of outcome, though in one a search found only a part of the path. Their r²SCAN+rVV10 barriers and other energies differed by a mean 0.018 eV (under 2%), and by at most 0.05 eV but for two reaction energies (0.13 and 0.28 eV), whose searches probably found different products. The other 2 weren't compared.", "In a random 44 steps with a whole barrier, a harder search from another seed moved that by a mean 0.04 eV (3%), and lowered no highest saddle by over 0.05 eV, but in two it found only a barrier 0.3 or 0.5 eV (5 or 48%) higher. Of eight with a partial or stray path, it lowered one by 1.05 eV (75% of those barriers' mean). Of 11 with no barrier, it gave a saddle in one. ", "Energies are electronic ones, extrapolated to no smearing, with no zero-point, thermal or entropy terms and no spin–orbit coupling. They hold for this slab and coverage, and the slab's size wasn't varied for this case."], "doubts": ["Some of these results are doubtful; see the notes after them."], "reacting_bonds": {"mechanism_searched": "The reacting Ge atom gains OH, and the Si atom from which it parts gains H.", "site_and_mechanism": "directly", "bonds_to_form": ["Ge72–O76", "Si46–H77"], "bonds_to_break": ["O76–H77", "Ge72–Si46"]}, "outcome": "One saddle was found on the path.", "values": [{"quantity": "barrier", "definition": "The energy of the saddle less that of the path's start.", "eV": {"r²SCAN+rVV10": 1.77, "CCSD(T) on a cluster": 2.05, "HSE06-D3(BJ)": 1.85, "rev-vdW-DF2": 1.74, "RPBE": 1.76, "ωB97M-V on a cluster": 1.94}, "agreement": "The slab's 3 methods with dispersion span 0.11 eV, or 6% of r²SCAN+rVV10's value.", "zero_point_term_to_add_eV": {"r²SCAN+rVV10": -0.04}}, {"quantity": "saddle's energy from the gas", "definition": "The energy of the saddle less that of the reactants apart. It's negative where the saddle lies below the gas's level.", "eV": {"r²SCAN+rVV10": 1.53, "CCSD(T) on a cluster": 1.85, "HSE06-D3(BJ)": 1.62, "rev-vdW-DF2": 1.5, "RPBE": 1.72, "ωB97M-V on a cluster": 1.72}, "agreement": "The slab's 3 methods with dispersion agree on the sign, and span 0.12 eV, or 8% of r²SCAN+rVV10's value. RPBE, without dispersion, has the same sign as r²SCAN+rVV10.", "zero_point_term_to_add_eV": {"r²SCAN+rVV10": 0.0}}, {"quantity": "reverse barrier", "definition": "The energy of the saddle less that of the path's end.", "eV": {"r²SCAN+rVV10": 1.46, "CCSD(T) on a cluster": 1.74, "HSE06-D3(BJ)": 1.4, "rev-vdW-DF2": 1.38, "RPBE": 1.64, "ωB97M-V on a cluster": 1.64}, "agreement": "The slab's 3 methods with dispersion span 0.08 eV, or 5% of r²SCAN+rVV10's value.", "zero_point_term_to_add_eV": {"r²SCAN+rVV10": 0.01}}, {"quantity": "adsorption energy", "definition": "The energy of the path's start less that of the reactants apart. It's negative where the gas binds, before it reacts. Only places near the reacting sites were searched.", "eV": {"r²SCAN+rVV10": -0.24, "CCSD(T) on a cluster": -0.21, "HSE06-D3(BJ)": -0.23, "rev-vdW-DF2": -0.23, "RPBE": -0.03, "ωB97M-V on a cluster": -0.22}, "agreement": "The slab's 3 methods with dispersion agree on the sign, and span 0.01 eV, or 4% of r²SCAN+rVV10's value.", "zero_point_term_to_add_eV": {"r²SCAN+rVV10": 0.04}}, {"quantity": "reaction energy", "definition": "The energy of the products apart less that of the reactants apart. It's negative where the step releases energy. The surface after was relaxed from this path's end, and may not be in its lowest form.", "eV": {"r²SCAN+rVV10": 0.26, "CCSD(T) on a cluster": 0.36, "HSE06-D3(BJ)": 0.51, "rev-vdW-DF2": 0.31, "RPBE": -0.03, "ωB97M-V on a cluster": 0.33}, "agreement": "The slab's 3 methods with dispersion agree on the sign, and span 0.25 eV, or 96% of r²SCAN+rVV10's value.", "zero_point_term_to_add_eV": {"r²SCAN+rVV10": -0.01}}, {"quantity": "reaction energy before anything leaves", "definition": "The energy of the path's end less that of the reactants apart.", "eV": {"r²SCAN+rVV10": 0.07, "CCSD(T) on a cluster": 0.11, "HSE06-D3(BJ)": 0.23, "rev-vdW-DF2": 0.12, "RPBE": 0.09, "ωB97M-V on a cluster": 0.08}, "agreement": "The slab's 3 methods with dispersion agree on the sign, and span 0.16 eV. RPBE, without dispersion, has the same sign as r²SCAN+rVV10.", "zero_point_term_to_add_eV": {"r²SCAN+rVV10": -0.01}}, {"quantity": "desorption energy of what leaves", "definition": "The energy of the products apart less that of the path's end. It includes the surface's relaxation afterwards, and no barrier to it was searched for.", "eV": {"r²SCAN+rVV10": 0.18, "CCSD(T) on a cluster": 0.25, "HSE06-D3(BJ)": 0.28, "rev-vdW-DF2": 0.19, "RPBE": -0.12, "ωB97M-V on a cluster": 0.25}, "agreement": "The slab's 3 methods with dispersion agree on the sign, and span 0.10 eV, or 56% of r²SCAN+rVV10's value. RPBE, without dispersion, has the opposite sign to r²SCAN+rVV10.", "zero_point_term_to_add_eV": {"r²SCAN+rVV10": 0.0}}], "rate_constants": {"about": "log₁₀ of rates in s⁻¹ over one saddle at one site, by harmonic transition-state theory. Each takes its method's energies, and r²SCAN+rVV10's quantum vibrations of the atoms that the zero-point terms cover, with those under 50 cm⁻¹ raised to that. The spread is that of the methods with dispersion. It isn't the whole error, since tunnelling, other paths, anharmonic motion and the other atoms' entropy are left out. None is given where a barrier is too low for the theory, or from a molecule that the method binds by under 3kT. They haven't been checked against measurements, and aren't rates of growth or etching.", "tables": [{"of": "From the gas over the saddle. It's for a free site and an ideal gas at 1 Torr, and holds while adsorbed molecules mostly desorb again. None is given where they would mostly fill the site.", "rates": [{"celsius": 25, "log10_per_second": {"r²SCAN+rVV10": -23.5, "CCSD(T) on a cluster": -28.9, "HSE06-D3(BJ)": -25.0, "rev-vdW-DF2": -23.1, "RPBE": -26.8, "ωB97M-V on a cluster": -26.8}, "spread_in_decades": 5.8}, {"celsius": 250, "log10_per_second": {"r²SCAN+rVV10": -12.6, "CCSD(T) on a cluster": -15.6, "HSE06-D3(BJ)": -13.4, "rev-vdW-DF2": -12.3, "RPBE": -14.4, "ωB97M-V on a cluster": -14.4}, "spread_in_decades": 3.3}, {"celsius": 600, "log10_per_second": {"r²SCAN+rVV10": -6.6, "CCSD(T) on a cluster": -8.4, "HSE06-D3(BJ)": -7.1, "rev-vdW-DF2": -6.4, "RPBE": -7.7, "ωB97M-V on a cluster": -7.7}, "spread_in_decades": 2.0}]}, {"of": "From the path's start over the saddle. The molecule can desorb instead, so this doesn't rank gases by how readily they react.", "rates": [{"celsius": 25, "log10_per_second": {"r²SCAN+rVV10": -18.4, "CCSD(T) on a cluster": -23.1, "HSE06-D3(BJ)": -19.7, "rev-vdW-DF2": -17.8, "RPBE": null, "ωB97M-V on a cluster": -21.3}, "spread_in_decades": 5.3}, {"celsius": 250, "log10_per_second": {"r²SCAN+rVV10": -6.2, "CCSD(T) on a cluster": -8.9, "HSE06-D3(BJ)": -6.9, "rev-vdW-DF2": -5.8, "RPBE": null, "ωB97M-V on a cluster": -7.8}, "spread_in_decades": 3.1}]}, {"of": "Backwards from the path's end over the saddle. The molecule can desorb instead, so this doesn't rank gases by how readily they react.", "rates": [{"celsius": 25, "log10_per_second": {"r²SCAN+rVV10": -13.1, "CCSD(T) on a cluster": -17.9, "HSE06-D3(BJ)": -12.0, "rev-vdW-DF2": -11.8, "RPBE": null, "ωB97M-V on a cluster": -16.2}, "spread_in_decades": 6.1}, {"celsius": 250, "log10_per_second": {"r²SCAN+rVV10": -2.5, "CCSD(T) on a cluster": -5.3, "HSE06-D3(BJ)": -1.9, "rev-vdW-DF2": -1.8, "RPBE": null, "ωB97M-V on a cluster": -4.3}, "spread_in_decades": 3.5}, {"celsius": 600, "log10_per_second": {"r²SCAN+rVV10": null, "CCSD(T) on a cluster": 1.4, "HSE06-D3(BJ)": 3.4, "rev-vdW-DF2": null, "RPBE": null, "ωB97M-V on a cluster": 2.0}}]}]}, "notes": ["A separate search over sites and conformers found no product of this equation alone that lies more than 0.05 eV below this path's."], "states": {"about": "All of these are r²SCAN+rVV10's, unless a key names another method. An atom's number is its place in the cell, and a bonded neighbour is any atom within about 1.3 times the sum of the covalent radii, which at a saddle can be a mere contact. Energies count from the surface before the step, with any arriving gas far away. An imaginary wavenumber is from DFT's curvature along a direction that the optimiser's model gave, so its size is roughly a lower limit. Stiff vibrations are the harmonic ones above 1300 cm⁻¹, of the atoms around the reacting bonds alone. A slab's gap and edges are those of the whole thin slab at its k-points, surface states and underside included, so they aren't the material's own. Those points omit Γ, so they can overstate even the slab's gap, and serve only to compare states. Where a molecule has no bound empty level, its LUMO is a state of its box. The dipole is the whole cell's, and is positive where its positive end is on top. Bader's charges are left out where their basins were doubtful, and on a slab with covalent bonds between like atoms, where their signs can mislead. Hirshfeld's are on another scale, and are usually several times smaller. ", "in_order": [{"state": "the surface before the step", "is": "a minimum", "lengths_Å": {"Ge72–Si46": 2.38}, "stiff_vibrations_per_cm": [2113, 2131], "bonded_neighbours_Å": {"Si46": "Si37 2.35, Si45 2.35, Si43 2.35, Ge72 2.38", "Ge72": "H74 1.53, H73 1.53, Cl75 2.18, Si46 2.38"}, "hirshfeld_charges_e": {"Si46": 0.0, "Ge72": 0.23}, "gap_eV": {"r²SCAN+rVV10": 1.43, "HSE06-D3(BJ)": 1.85}, "band_edges_from_the_vacuum_eV": {"r²SCAN+rVV10": {"highest_filled": -5.34, "lowest_empty": -3.91}, "HSE06-D3(BJ)": {"highest_filled": -5.58, "lowest_empty": -3.72}}, "dipole_e_Å": -0.18}, {"state": "the arriving gas", "is": "a molecule of H₂O", "lengths_Å": {"O76–H77": 0.96}, "stiff_vibrations_per_cm": [1629, 3778, 3882], "bonded_neighbours_Å": {"O76": "H77 0.96, H78 0.96", "H77": "O76 0.96"}, "hirshfeld_charges_e": {"O76": -0.31, "H77": 0.15}, "homo_lumo_gap_eV": {"r²SCAN+rVV10": 7.19, "HSE06-D3(BJ)": 7.95}}, {"state": "the path's start", "is": "a minimum", "energy_eV": -0.24, "lengths_Å": {"Ge72–O76": 3.96, "Si46–H77": 5.94, "O76–H77": 0.96, "Ge72–Si46": 2.38}, "stiff_vibrations_per_cm": [1636, 2118, 2138, 3686, 3841], "bonded_neighbours_Å": {"Si46": "Si45 2.35, Si43 2.35, Si37 2.35, Ge72 2.38", "Ge72": "H73 1.53, H74 1.53, Cl75 2.20, Si46 2.38", "O76": "H77 0.96, H78 0.97", "H77": "O76 0.96"}, "hirshfeld_charges_e": {"Si46": 0.01, "Ge72": 0.24, "O76": -0.29, "H77": 0.15}, "gap_eV": {"r²SCAN+rVV10": 1.43, "HSE06-D3(BJ)": 1.85}, "dipole_e_Å": 0.05}, {"state": "the saddle", "is": "a saddle", "energy_eV": 1.53, "lengths_Å": {"Ge72–O76": 1.94, "Si46–H77": 2.06, "O76–H77": 1.08, "Ge72–Si46": 3.09}, "angles_deg": {"H77–O76–Ge72": 90, "Si46–Ge72–O76": 71, "O76–H77–Si46": 152, "Ge72–Si46–H77": 46}, "imaginary_wavenumber_per_cm": 240, "stiff_vibrations_per_cm": [1974, 2166, 2232, 3657], "bonded_neighbours_Å": {"Si46": "Si45 2.35, Si43 2.35, Si37 2.36", "Ge72": "H73 1.51, H74 1.51, O76 1.94, Cl75 2.18", "O76": "H78 0.97, H77 1.08, Ge72 1.94", "H77": "O76 1.08"}, "hirshfeld_charges_e": {"Si46": -0.08, "Ge72": 0.4, "O76": -0.16, "H77": 0.07}, "gap_eV": {"r²SCAN+rVV10": 1.43, "HSE06-D3(BJ)": 1.85}, "dipole_e_Å": 0.2}, {"state": "the path's end", "is": "a minimum", "energy_eV": 0.07, "lengths_Å": {"Ge72–O76": 1.77, "Si46–H77": 1.5, "O76–H77": 2.84, "Ge72–Si46": 4.15}, "stiff_vibrations_per_cm": [2140, 2151, 2196, 3800], "bonded_neighbours_Å": {"Si46": "H77 1.50, Si45 2.34, Si43 2.34, Si37 2.35", "Ge72": "H73 1.52, H74 1.53, O76 1.77, Cl75 2.16", "O76": "H78 0.96, Ge72 1.77", "H77": "Si46 1.50"}, "hirshfeld_charges_e": {"Si46": 0.06, "Ge72": 0.4, "O76": -0.31, "H77": -0.07}, "gap_eV": {"r²SCAN+rVV10": 1.43, "HSE06-D3(BJ)": 1.85}, "dipole_e_Å": -0.2}, {"state": "the surface after the step", "is": "a minimum", "lengths_Å": {"Si46–H77": 1.5}, "stiff_vibrations_per_cm": [2145], "bonded_neighbours_Å": {"Si46": "H77 1.50, Si45 2.35, Si37 2.35, Si43 2.35", "H77": "Si46 1.50"}, "hirshfeld_charges_e": {"Si46": 0.06, "H77": -0.07}, "gap_eV": {"r²SCAN+rVV10": 1.43, "HSE06-D3(BJ)": 1.85}, "band_edges_from_the_vacuum_eV": {"r²SCAN+rVV10": {"highest_filled": -5.05, "lowest_empty": -3.62}, "HSE06-D3(BJ)": {"highest_filled": -5.27, "lowest_empty": -3.42}}, "dipole_e_Å": 0.0}, {"state": "the leaving gas", "is": "a molecule of GeH₃OCl", "lengths_Å": {"Ge72–O76": 1.77}, "stiff_vibrations_per_cm": [2153, 2205, 3814], "bonded_neighbours_Å": {"Ge72": "H73 1.52, H74 1.52, O76 1.77, Cl75 2.16", "O76": "H78 0.96, Ge72 1.77"}, "hirshfeld_charges_e": {"Ge72": 0.43, "O76": -0.32}, "homo_lumo_gap_eV": {"r²SCAN+rVV10": 6.85, "HSE06-D3(BJ)": 7.65}}]}, "structures": {"about": "Positions in Å of the reacting groups and the atoms that hold them, with the vacuum along +z. The minima and saddles are r²SCAN+rVV10's. The slab is periodic in its plane, so two bonded atoms may be printed a cell apart.", "the path's start": "Si37 5.78 5.55 13.75; Si43 1.91 5.55 13.78; Si45 3.85 2.20 13.78; Si46 3.85 4.43 14.50; Ge72 4.06 4.52 16.86; H73 5.23 3.71 17.41; H74 4.08 5.93 17.45; Cl75 2.30 3.59 17.80; O76 3.97 0.69 17.88; H77 3.94 0.29 18.76; H78 3.38 1.46 17.95", "the saddle": "Si37 5.73 5.52 13.79; Si43 1.96 5.53 13.77; Si45 3.85 2.26 13.75; Si46 3.84 4.43 14.66; Ge72 4.43 5.50 17.50; H73 5.88 5.27 17.14; H74 3.52 6.57 16.96; Cl75 4.37 5.80 19.66; O76 3.58 3.75 17.63; H77 3.45 3.73 16.56; H78 2.74 3.75 18.12", "the path's end": "Si37 5.77 5.55 13.78; Si43 1.92 5.55 13.76; Si45 3.85 2.21 13.76; Si46 3.84 4.43 14.51; Ge72 4.73 5.83 18.31; H73 5.89 5.48 17.40; H74 3.66 6.75 17.72; Cl75 5.50 6.85 20.05; O76 4.05 4.28 18.84; H77 3.81 4.40 16.01; H78 3.41 4.39 19.55"}, "notes_on_the_results": {"doubts": ["Another proposed path, which might be lower, came to nothing in DFT. The path has a hump, at which no saddle was found."]}, "run_times": ["relaxations with the learned potential PET-MAD and D3(BJ) (75 atoms): 40 s on 8 vCPUs (AMD EPYC).", "search for the step's paths with the learned potential PET-MAD and D3(BJ) (78 atoms): 1,481 s on 16 vCPUs (AMD EPYC).", "starts for a second search with the learned potential PET-MAD and D3(BJ) (78 atoms): 147 s on 8 vCPUs (Intel Xeon).", "searches for saddles and their ends with a learned potential, and not DFT (78 atoms): 100 s on one shared H100.", "single points on a second search's paths with the learned potential PET-MAD and D3(BJ) (78 atoms): 52 s on 4 vCPUs (AMD EPYC).", "search for the lowest product with the learned potential PET-MAD and D3(BJ) (78 atoms): 161 s on 16 vCPUs (AMD EPYC).", "first guesses at the step's saddles with the learned potential PET-MAD and D3(BJ) (78 atoms): 271 s on 16 vCPUs (AMD EPYC).", "relaxations with a learned potential, and not DFT (72 atoms): 6 s on one shared H100.", "checks of the proposed structures with the learned potential PET-MAD and D3(BJ) (78 atoms): 53 s on 8 vCPUs (AMD EPYC).", "single points of a molecule or a capped cluster in HSE06-D3(BJ), ωB97M-V, r²SCAN+rVV10, in a triple-zeta basis, in PySCF, 7 runs (3 to 20 atoms): 12 to 174 s each on 8 vCPUs (AMD EPYC, Intel Xeon).", "CCSD(T) of a molecule or a capped cluster in a triple-zeta basis, with MP2 in a quadruple-zeta one, in PySCF, 4 runs (17 to 20 atoms): 274 to 1,069 s each on 16 vCPUs (AMD EPYC, Intel Xeon).", "CCSD(T) of a molecule or a capped cluster in a triple-zeta basis, with MP2 in a quadruple-zeta one, in PySCF, 3 runs (3 to 14 atoms): 6 to 56 s each on 8 vCPUs (AMD EPYC, Intel Xeon)."]}